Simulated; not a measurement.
{"formula": "TiNbO4", "space_group": "P2_1/c", "property": "electric field gradients and quadrupole couplings", "method": {"name": "r²SCAN+U (U = 1.4 eV on Ti)", "program": "dft", "known_error": "In our tests on 74 crystals, none a known magnet or with a U, 83 quadrupole couplings lay typically 10% from the measured ones, but small ones can be far off, and in four salts with nearly degenerate d orbitals Fe's Mössbauer splittings were mostly 1.6 to 3 times too large."}, "notes": ["The gradients are for atoms at rest. Vzz is the tensor's principal value of largest size. A coupling is the size of eQVzz/h, for the isotope's tabulated quadrupole moment Q (Stone, IAEA, INDC(NDS)-0833, 2021). A site's number counts its element's sites in the structure's order.", "The gradients are those of the magnetic state, whose order, uneven filling of the orbitals or slight distortion can give a site a gradient or an asymmetry that the structure's symmetry forbids. Where it makes a site's atoms differ, the largest is given. An NQR line leaves out the hyperfine field of that order, which would split it.", "The remaining notes are on the crystal's structure and ground state.", "r²SCAN+U can choose the wrong magnetic order, or give one to a crystal that really has none.", "A U can give moments to a compound with one d electron that really has none, as it does the metal SrVO₃, and VO₂, whose ions really pair."], "caution": "Some of these results are doubtful; see the notes after them.", "structure": {"cell": {"a": 5.616, "b": 4.728, "c": 5.652, "beta": 114.12}, "sites": [["Ti", "2a", 0, 0, 0], ["Nb", "2d", 0.5, 0, 0.5], ["O", "4e", 0.162, 0.1981, 0.3648], ["O", "4e", 0.3574, 0.7073, 0.665]], "relaxed_in": "r²SCAN+U (U = 1.4 eV on Ti)", "starting_structure": "a calculated one from the Alexandria database"}, "values": {"sites": {"Ti": {"Vzz_1e21_V_per_m2": 3.87, "asymmetry": 0.13, "isotope": "49Ti", "quadrupole_coupling_size_MHz": 23.1, "highest_NQR_line_MHz": 4.94}, "Nb": {"Vzz_1e21_V_per_m2": -5.91, "asymmetry": 0.52, "Vzz_axis": "towards a neighbouring O", "isotope": "93Nb", "quadrupole_coupling_size_MHz": 45.7, "highest_NQR_line_MHz": 7.45}, "O1": {"Vzz_1e21_V_per_m2": 2.24, "asymmetry": 0.39, "isotope": "17O", "quadrupole_coupling_size_MHz": 1.39, "highest_NQR_line_MHz": 0.405}, "O2": {"Vzz_1e21_V_per_m2": -1.79, "asymmetry": 0.94, "isotope": "17O", "quadrupole_coupling_size_MHz": 1.11, "highest_NQR_line_MHz": 0.295}}}, "ground_state": {"method": "r²SCAN+U", "program": "dft", "energy_above_hull_meV_per_atom": 6, "magnetic_order": "antiferromagnetic"}, "notes_on_the_results": {"notes": ["By Löwdin's projections, Nb's d orbitals hold 2.99 electrons, and dxy + dx²−y² − (dxz + dyz)/2 − dz² is −0.04, with z along the axis of Vzz. These counts move charge from anions to cations, so they compare only between sites with like neighbours, and to about 0.03 electron. A positive imbalance makes Vzz more positive, but uneven p orbitals, which aren't counted, often outweigh it.", "Where the asymmetry is near 1, Vzz's sign and axis say little.", "The remaining notes are on the crystal's structure and ground state.", "The crystal lies 6 meV per atom above another structure of this formula, one from Alexandria in space group C2/m.", "The electrons with a U may settle in several states, and this is the lowest that a search found in this cell."]}, "run_times": {"this_property": ["r²SCAN+U single point with electric field gradients (24 atoms, 128 k-points, spin-polarised): 36 s on 16 vCPUs (AMD EPYC).", "r²SCAN+U single point (24 atoms, 128 k-points, spin-polarised): 49 s on 16 vCPUs (AMD EPYC).", "Together these used 23 vCPU-minutes."]}}